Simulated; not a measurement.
{"formula": "Y2MgCo2", "space_group": "C2/c", "property": "magnetic moments under pressure", "method": {"name": "r²SCAN, from cells of slightly less and more volume with the shape and atoms relaxed, at 0 K", "program": "dft", "known_error": "In our tests of r²SCAN on three strongly magnetic metals, the net moment's fall with pressure was within 12% of the measured one in two of them, but three times too small in YFe₂, and in 29 crystals whose d ln m/d ln V was 1 or more, another meta-GGA found no magnetic order in half, and typically differed by a factor of two in the rest."}, "notes": ["The remaining notes are on the crystal's structure and ground state.", "r²SCAN puts the magnetic metals Cr, Fe and Co too low in energy beside many of their compounds, so one that has been made can seem unstable, most of all where that element is among its competing phases.", "r²SCAN can give a metal moments that are too large, or that the real one lacks, and can choose the wrong order."], "caution": "The crystal's structure or ground state is in some doubt; see the notes after the results.", "values": {"log_moment_slope_with_log_volume": 1.99, "hydrostatic_bulk_modulus_GPa": 55.3}, "structure": {"cell": {"a": 10.118, "b": 5.549, "c": 7.579, "beta": 104.2}, "sites": [["Y", "8f", 0.149, 0.1422, 0.1468], ["Mg", "4e", 0, 0.6212, 0.25], ["Co", "8f", 0.1553, 0.3405, 0.5071]], "relaxed_in": "r²SCAN", "starting_structure": "a calculated one from the Alexandria database"}, "ground_state": {"method": "r²SCAN", "program": "dft", "energy_above_hull_meV_per_atom": 82, "magnetic_order": "antiferromagnetic"}, "notes_on_the_results": {"notes": ["With 2% less and more volume (steps of 0.02 in ln V), and the shape and atoms relaxed, in the same magnetic order, the pressure changes by +1.15 and −1.06 GPa, which is a bulk modulus of 55.3 GPa. Each 1% of volume changes a by 0.46%, b by 0.40% and c by 0.11%, and the angles too.", "The integral of the spin density's size, which is 0.89 μB per atom, changes by −4.26% when squeezed and by +3.72% when stretched, so d ln m/d ln V is 1.99.", "The remaining notes are on the crystal's structure and ground state.", "Another structure of this formula, one built by analogy with a form of Y₂Co₂Cd, in space group Cmmm, lies 78 meV per atom below the crystal."]}, "run_times": {"this_property": ["r²SCAN relaxation in a fixed cell, 7 runs (10 atoms, 450 k-points, spin-polarised): from 1.9 min (2 steps) to 3.4 min (4 steps) on 16 vCPUs (Intel Xeon), summing to 18 min."]}}